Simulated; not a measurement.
{"formula": "Y3MgCu3", "space_group": "Cmcm", "property": "Bader charges", "method": {"name": "r²SCAN, with Bader's analysis of the density", "program": "our DFT code", "known_error": "In our tests on over 100 crystals, our DFT code's and VASP's mean charges of an element differed by 0.01 e in the median, and by about 0.3 e at most, in perchlorates, where our DFT code's match a calculation with all the electrons."}, "notes": ["Sites are numbered by element in the order of the structure's list, and are given only where an element's atoms differ by 0.05 e or more.", "A Bader charge is not an oxidation state: in a salt it's usually smaller, and in an alloy it also counts how the atoms share the space.", "Our own script averages the atoms' charges, and gives any maximum of the density on a bond between two like atoms of a non-metal or metalloid to those atoms.", "Electrons between the atoms, as in an electride, count as an atom's unless the density has a maximum there."], "structure": {"cell": {"a": 4.333, "b": 10.004, "c": 13.904}, "sites": [["Y", "4c", 0, 0.0238, 0.25], ["Y", "8f", 0, 0.306, 0.1049], ["Mg", "4a", 0, 0, 0], ["Cu", "4c", 0, 0.7336, 0.25], ["Cu", "8f", 0, 0.3988, 0.6013]], "relaxed_in": "r²SCAN", "starting_structure": "a calculated one from the Alexandria database"}, "values": {"mean_charges_e": {"Y": 1.46, "Mg": 1.06, "Cu": -1.81}, "charges_of_unlike_sites_e": {"Cu1": -1.51, "Cu2": -1.96}, "mean_basin_volumes_Å3": {"Y": 18.4, "Mg": 10.8, "Cu": 28.2}}, "ground_state": {"method": "r²SCAN", "program": "our DFT code", "energy_above_hull_meV_per_atom": 45, "magnetic_order": "none"}, "run_times": {"this_property": ["Our DFT code, r²SCAN single point with Bader charges (14 atoms, 324 k-points): 23 s on 16 vCPUs (AMD EPYC)."]}}